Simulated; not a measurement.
{"material": "amorphous Hf₅₀Y₂₈Ti₁₄Zr₈ oxide", "family": "amorphous high-κ oxides", "design": {"base": "Hf", "second": "Ti", "second_percent": 14, "third": "Zr", "third_percent": 8, "fourth": "Y", "fourth_percent": 28, "nitrogen": 0}, "nominal_atomic_percent": {"Hf": 17.48, "O": 65.03, "Ti": 4.9, "Y": 9.79, "Zr": 2.8}, "method": "One cell of this glass, which learned potentials quenched from the melt and DFT then relaxed. One cell's values scatter about the glass's. Springs kept the hot anions from pairing. So fast a quench leaves more disorder than a real glass has, and the composition may really crystallise or unmix. VASP then calculated the cells in r²SCAN+rVV10 at one k-point, without spin. A cell counts as relaxed if no force is over 0.15 eV/Å. A learned potential proposes how the ions follow a strain or a field, and directions in which it slides are pinned. That can leave one cell's modulus a fifth too high. The moduli are Voigt's averages, an upper bound. Neighbours are counted within 1.32 times the cation's usual distance to its three nearest anions, and their means are over the cations. The mean bond length averages each kind of bond's median. The formation energy is from the elements' crystals and molecules, whose runs had their own cutoff and k-meshes, with no correction. The electrons' responses are plain r²SCAN's. The spectrum is of independent electrons on a finer mesh, with the empty bands raised by HSE06's shift. Tauc's line is fitted where α is 30,000 to 200,000 per cm, and no gap is given where it ends well below the cells' lowest transitions. The index is at 633 nm, from ε∞ in a finite field, with that spectrum's dispersion.", "check_against_measurements": {"summary": "Against measurements on dense films and bulk glasses of oxides and oxynitrides, this method's mean error, and its root-mean-square error in a change, were: density 1% low and 5% (45 cases); Young's modulus 18% low and 21% (29 cases); index 1% high and 3% (34 cases); dielectric constant κ 3% low and 37% (76 cases); Tauc gap 13% low and 23% (31 cases, and 1 with no value). Over amorphous materials of all sorts, they were 1% high and 2% for 50 bond lengths, and 1% high and 13% for 53 coordination numbers. No formation energy or thermal conductivity was compared.", "properties": {"density": {"bar": "met", "least_change_taken_as_resolved": "12%"}, "Young's modulus": {"bar": "missed, with an error in a change of 21% (23% among films), against a bar of 11% and 64% for predicting no change", "least_change_taken_as_resolved": "26%"}, "refractive index": {"bar": "missed, with an error in a change of 4.1% among films, against a bar of 3.5% and 19% for predicting no change", "least_change_taken_as_resolved": "7%"}, "dielectric constant κ": {"bar": "missed, with an error in a change of 37% (45% among films), against a bar of 15% and 90% for predicting no change", "least_change_taken_as_resolved": "57%"}, "Tauc gap": {"bar": "missed, with an error in a change of 23%, against a bar of 9% and 39% for predicting no change", "least_change_taken_as_resolved": "26%"}, "mean bond length": {"bar": "missed, with an error in a change of 2.7% among films, against a bar of 2% and 22% for predicting no change", "least_change_taken_as_resolved": "4%"}, "mean coordination number": {"bar": "missed, with an error in a change of 13% (15% among films), against a bar of 10% and 69% for predicting no change", "least_change_taken_as_resolved": "17%"}}}, "atoms_in_the_cell": {"Hf": 17, "O": 65, "Ti": 5, "Y": 10, "Zr": 3}, "density_g_per_cm3": 7.428, "youngs_modulus_gpa": 149.432, "mean_coordination": 6.686, "mean_bond_length_angstrom": 2.18, "formation_energy_ev_per_atom": -3.73, "static_dielectric_constant": 22.452, "refractive_index": 2.131, "tauc_gap_ev": 4.556, "bulk_modulus_gpa": 128.294, "shear_modulus_gpa": 57.215, "electronic_dielectric_constant": 4.395, "hse06_gap_between_levels_at_gamma_ev": 4.528, "failures": [], "structure_from_the_learned_potential": {"cubic_cell_side_angstrom": 10.714, "positions_angstrom": {"Hf": [[3.933, 5.876, 9.492], [9.522, 7.787, 2.56], [3.188, 2.728, 10.673], [8.977, 9.921, 5.993], [6.914, 7.606, 4.752], [1.604, 8.631, 4.033], [9.042, 6.115, 7.48], [5.114, 9.997, 5.438], [9.472, 2.393, 3.232], [0.575, 5.579, 5.16], [3.442, 3.352, 6.897], [0.804, 4.069, 8.513], [7.37, 4.843, 3.173], [5.964, 2.259, 1.284], [4.428, 5.166, 2.015], [6.264, 4.475, 7.456], [7.601, 10.414, 2.825]], "O": [[3.916, 6.538, 0.692], [1.876, 4.602, 6.528], [9.348, 8.922, 7.79], [6.164, 0.135, 1.252], [8.464, 9.096, 1.329], [4.606, 1.235, 10.061], [3.207, 4.974, 3.646], [1.209, 2.614, 10.148], [0.139, 8.436, 10.01], [8.897, 4.027, 2.076], [3.001, 7.501, 8.943], [9.635, 0.369, 9.905], [7.182, 6.322, 6.585], [6.921, 0.629, 9.048], [2.008, 7.203, 5.533], [6.789, 8.822, 9.803], [4.822, 3.899, 0.363], [1.568, 0.015, 0.349], [10.454, 1.904, 5.035], [8.055, 4.489, 8.451], [0.447, 6.92, 3.521], [8.358, 6.466, 3.754], [9.967, 4.455, 6.543], [3.794, 1.771, 1.719], [8.69, 6.958, 9.351], [4.876, 9.976, 8.318], [5.295, 3.817, 5.706], [10.187, 4.575, 10.054], [8.547, 8.909, 4.065], [5.057, 3.02, 8.26], [2.55, 4.047, 1.396], [1.284, 6.294, 0.421], [9.578, 0.412, 2.669], [10.403, 2.478, 8.047], [2.764, 4.279, 9.155], [0.398, 4.15, 3.741], [3.149, 9.849, 5.202], [10.083, 6.986, 6.038], [7.774, 0.557, 4.814], [7.328, 2.958, 0.039], [6.489, 5.576, 1.551], [7.481, 1.786, 2.644], [1.872, 0.296, 3.289], [0.427, 9.062, 2.257], [0.299, 9.596, 5.455], [2.957, 2.302, 5.278], [5.006, 7.937, 5.863], [7.417, 2.703, 6.863], [1.426, 10.242, 7.908], [4.359, 5.438, 7.358], [0.473, 2.219, 2.046], [0.364, 6.171, 8.343], [8.185, 3.411, 4.6], [5.312, 1.065, 6.393], [2.297, 1.991, 7.838], [5.75, 6.121, 3.945], [5.696, 3.493, 2.981], [3.005, 8.43, 2.674], [4.183, 9.361, 0.399], [5.227, 0.761, 3.917], [7.064, 9.107, 6.306], [5.951, 5.95, 9.171], [9.128, 0.842, 7.05], [5.989, 9.13, 3.664], [9.461, 6.425, 1.074]], "Ti": [[5.519, 10.103, 10.279], [9.288, 2.591, 6.29], [5.403, 1.11, 8.259], [0.624, 0.269, 1.972], [10.533, 6.6, 10.155]], "Y": [[1.637, 0.684, 5.966], [7.752, 5.217, 10.577], [1.019, 8.177, 7.426], [8.421, 2.156, 9.085], [5.906, 7.942, 7.93], [4.066, 10.346, 2.433], [2.296, 8.245, 0.475], [2.375, 2.845, 3.294], [3.97, 6.095, 5.314], [0.344, 4.56, 1.487]], "Zr": [[0.815, 0.8, 9.277], [8.847, 9.168, 9.799], [6.364, 2.196, 4.838]]}}, "structure_relaxed_by_dft": {"cubic_cell_side_angstrom": 10.697, "positions_angstrom": {"Hf": [[4.132, 5.628, 9.622], [9.502, 7.792, 2.614], [3.096, 2.664, 10.686], [8.909, 9.889, 6.002], [6.825, 7.644, 4.732], [1.628, 8.585, 4.023], [9.012, 6.205, 7.458], [5.104, 10.042, 5.566], [9.485, 2.471, 3.196], [0.634, 5.509, 5.184], [3.56, 3.394, 6.92], [0.757, 4.085, 8.519], [7.356, 4.859, 3.171], [5.928, 2.347, 1.323], [4.416, 5.174, 2.106], [6.346, 4.499, 7.465], [7.577, 10.477, 2.904]], "O": [[4.008, 6.521, 0.761], [1.91, 4.574, 6.59], [9.29, 8.685, 7.678], [6.231, 0.23, 1.303], [8.419, 9.05, 1.312], [4.479, 1.201, 10.109], [3.082, 5.005, 3.671], [1.226, 2.455, 9.955], [0.219, 8.47, 9.887], [8.927, 4.121, 2.043], [3.491, 7.449, 9.042], [9.359, 0.262, 9.832], [7.169, 6.323, 6.548], [6.502, 0.587, 8.922], [2.007, 7.167, 5.524], [6.707, 8.86, 9.665], [4.744, 3.913, 0.35], [1.464, 10.669, 0.397], [10.408, 1.838, 5.018], [8.184, 4.48, 8.425], [0.468, 6.777, 3.434], [8.279, 6.51, 3.731], [10.019, 4.456, 6.575], [3.811, 1.78, 1.763], [8.729, 6.91, 9.415], [4.601, 9.911, 7.709], [5.266, 3.906, 5.703], [10.341, 4.617, 10.146], [8.514, 8.939, 4.082], [5.195, 3.061, 8.277], [2.509, 4.036, 1.403], [1.413, 6.37, 0.407], [9.514, 0.484, 2.625], [10.496, 2.394, 7.948], [2.765, 4.178, 9.08], [0.363, 4.051, 3.809], [3.146, 9.814, 5.107], [10.088, 6.918, 5.936], [7.747, 0.584, 4.824], [7.303, 2.871, 0.006], [6.515, 5.426, 1.483], [7.446, 1.89, 2.695], [1.88, 0.364, 3.329], [0.344, 9.104, 2.442], [0.295, 9.548, 5.446], [2.865, 2.376, 5.325], [4.971, 7.896, 5.789], [7.483, 2.777, 6.755], [1.309, 10.276, 7.874], [4.428, 5.478, 7.421], [0.495, 2.228, 2.01], [0.381, 6.202, 8.307], [8.212, 3.486, 4.552], [5.339, 1.242, 6.376], [2.966, 1.668, 7.842], [5.668, 6.135, 3.836], [5.624, 3.534, 3.032], [2.958, 8.441, 2.589], [4.268, 9.488, 0.404], [5.219, 0.816, 3.963], [6.991, 9.118, 6.273], [6.081, 5.826, 9.208], [9.051, 0.803, 7.082], [5.956, 9.174, 3.649], [9.56, 6.509, 1.072]], "Ti": [[5.667, 10.274, 10.376], [9.354, 2.604, 6.3], [4.786, 1.026, 8.147], [0.607, 0.292, 2.034], [10.64, 6.632, 10.131]], "Y": [[1.668, 0.667, 5.939], [7.943, 5.068, 10.605], [0.864, 8.216, 7.318], [8.088, 1.961, 8.89], [5.541, 7.856, 7.957], [4.079, 10.329, 2.521], [2.509, 8.247, 0.334], [2.375, 2.792, 3.295], [3.973, 6.048, 5.336], [0.423, 4.842, 1.711]], "Zr": [[0.581, 0.651, 9.335], [8.736, 8.975, 9.896], [6.369, 2.26, 4.832]]}}, "run_times": ["melt and quench on the learned potential PET-MAD-S 1.6 (with VASP's single points, to correct its pressure), 6 runs (100 to 103 atoms): 4,330 to 12,809 s each on 4 vCPUs (AMD EPYC, Intel Xeon).", "r²SCAN+rVV10 relaxation in VASP, 6 runs (100 to 103 atoms): 393 to 1,565 s each on 16 vCPUs (AMD EPYC, Intel Xeon).", "r²SCAN response to a field in VASP, 4 runs (100 to 103 atoms): 869 to 2,163 s each on 16 vCPUs (AMD EPYC, Intel Xeon).", "r²SCAN+rVV10 force constants in VASP, 4 runs (100 to 103 atoms): 525 to 1,603 s each on 16 vCPUs (AMD EPYC, Intel Xeon).", "r²SCAN+rVV10 elastic constants in VASP, 6 runs (100 to 103 atoms): 641 to 1,733 s each on 16 vCPUs (AMD EPYC, Intel Xeon).", "HSE06 levels in VASP, 4 runs (100 to 103 atoms): 214 to 301 s each on 16 vCPUs (AMD EPYC, Intel Xeon).", "r²SCAN optical spectrum in VASP, 4 runs (100 to 103 atoms): 503 to 1,162 s each on 16 vCPUs (AMD EPYC, Intel Xeon)."]}